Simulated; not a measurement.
{"formula": "In2S3", "space_group": "R-3c", "property": "phonon spectrum", "method": {"name": "harmonic phonons by finite displacements in r²SCAN", "program": "The DFT code for the forces and phonopy 4.13 for the interpolation, with our own scripts for the force constants and sums", "known_error": "In our tests of r²SCAN on insulators without moments, the highest optical frequency at Γ, without any longitudinal shift, was typically 1.3% from the measured one (91 crystals) and the entropy at 298 K 1.2% (62), with nine in ten within about 6 and 4%, but one soft polar mode was 30% too low."}, "notes": ["The force constants are from frozen waves at 4 distinct wavevectors, on a superlattice that is at least 13 Å across.", "The LO–TO splitting is from Born charges and ε∞ found by perturbation theory with r²SCAN.", "The sums over the modes are given whether or not the crystal survives to each temperature, and leave out anharmonicity and thermal expansion.", "An instability between the calculated wavevectors could be missed, as could a weak one to a uniform strain.", "The Debye temperature is that of a Debye spectrum with the same mean frequency, and can lie far from the usual one, which rests on the sound waves.", "The dispersion's lines are in the reciprocal axes of the conventional cell, and run from Γ up to the wave that doubles the primitive cell. A point with * is interpolated, which is least sure for the lowest branches, and can make a real mode imaginary. At ζ = 0 the longitudinal modes have their shift for that direction.", "Wavevectors q are in the reciprocal axes of the conventional cell.", "The remaining notes are on the crystal's structure and ground state.", "The measured crystal that matches it was made under high pressure, and may be only metastable at normal pressure.", "A real form can lie above another if it is made at high pressure or temperature. DFT can also misrank two forms, as r²SCAN puts rutile above anatase, and hcp Co above bcc."], "structure": {"cell": {"a": 6.6, "c": 17.729}, "sites": [["In", "12c", 0, 0, 0.1456], ["S", "18e", 0.2996, 0, 0.25]], "relaxed_in": "r²SCAN", "starting_structure": "a measured one from the Crystallography Open Database"}, "values": {"has_imaginary_modes": false, "highest_frequency_cm-1": 341, "optical_frequencies_at_gamma_cm-1": [65, 84, 87, 87, 103, 103, 147, 147, 147, 165, 165, 171, 177, 177, 222, 222, 232, 242, 242, 258, 277, 277, 292, 301, 334, 341, 341], "frequencies_at_zone_boundary_cm-1": {"q = (0, 1/2, 1)": [53, 66, 69, 70, 73, 78, 80, 89, 117, 126, 157, 161, 173, 181, 182, 192, 193, 202, 221, 233, 252, 262, 265, 287, 298, 302, 304, 325, 331, 336], "q = (1/2, 0, 1/2)": [54, 54, 62, 62, 71, 71, 120, 120, 131, 131, 142, 142, 154, 154, 186, 186, 209, 209, 237, 237, 246, 246, 261, 261, 295, 295, 326, 326, 337, 337], "q = (0, 0, 3/2)": [57, 57, 57, 57, 67, 67, 126, 126, 130, 130, 130, 130, 183, 183, 183, 183, 217, 217, 226, 226, 226, 226, 294, 294, 314, 314, 314, 314, 326, 326]}, "dispersion_cm-1": {"(ζ, 0, 0)": {"ζ = 0": [0, 0, 0, 65, 84, 87, 87, 103, 105, 147, 147, 147, 165, 165, 171, 177, 192, 222, 222, 232, 242, 258, 276, 277, 292, 301, 322, 334, 341, 341], "ζ = 3/4*": [51, 54, 62, 65, 68, 79, 94, 110, 126, 133, 146, 156, 170, 172, 179, 190, 207, 208, 227, 235, 237, 256, 271, 281, 289, 305, 320, 322, 334, 337], "ζ = 3/2": [53, 66, 69, 70, 73, 78, 80, 89, 117, 126, 157, 161, 173, 181, 182, 192, 193, 202, 221, 233, 252, 262, 265, 287, 298, 302, 304, 325, 331, 336]}, "(ζ, ζ, 0)": {"ζ = 0": [0, 0, 0, 65, 84, 87, 87, 103, 105, 147, 147, 147, 165, 165, 171, 177, 192, 222, 222, 232, 242, 258, 276, 277, 292, 301, 322, 334, 341, 341], "ζ = 1/3*": [55, 61, 62, 64, 66, 83, 86, 96, 135, 144, 147, 155, 159, 167, 178, 194, 197, 206, 233, 237, 247, 250, 265, 277, 288, 299, 320, 321, 337, 338], "ζ = 1/2": [53, 66, 69, 70, 73, 78, 80, 89, 117, 126, 157, 161, 173, 181, 182, 192, 193, 202, 221, 233, 252, 262, 265, 287, 298, 302, 304, 325, 331, 336]}, "(0, 0, ζ)": {"ζ = 0": [0, 0, 0, 65, 84, 87, 87, 103, 103, 147, 147, 165, 165, 171, 177, 177, 202, 222, 222, 232, 242, 242, 277, 277, 292, 301, 317, 334, 341, 341], "ζ = 3/4*": [34, 34, 65, 65, 73, 73, 83, 114, 114, 144, 144, 158, 170, 170, 183, 183, 205, 221, 221, 229, 240, 240, 286, 286, 292, 298, 320, 332, 335, 335], "ζ = 3/2": [57, 57, 57, 57, 67, 67, 126, 126, 130, 130, 130, 130, 183, 183, 183, 183, 217, 217, 226, 226, 226, 226, 294, 294, 314, 314, 314, 314, 326, 326]}}, "density_of_states": {"bin_width_cm-1": 20, "percent_of_modes": [0, 1, 6, 12, 5, 4, 6, 7, 8, 7, 5, 6, 8, 5, 6, 4, 10, 0]}, "mean_frequency_cm-1": 189, "mean_frequency_by_element_cm-1": {"In": 114, "S": 239}, "debye_temperature_of_the_mean_frequency_K": 362, "widest_gap_cm-1": 0, "zero_point_energy_meV_per_atom": 35.1, "vibrational_free_energy_meV_per_atom": {"50 K": 34, "100 K": 31, "200 K": 13, "298 K": -16, "600 K": -145, "1000 K": -375}, "vibrational_entropy_J_per_K_mol_atoms": {"50 K": 3.7, "100 K": 10.8, "200 K": 23.3, "298 K": 32.1, "600 K": 48.8, "1000 K": 61.3}, "isochoric_heat_capacity_J_per_K_mol_atoms": {"50 K": 6.7, "100 K": 14.3, "200 K": 21.0, "298 K": 23.0, "600 K": 24.4, "1000 K": 24.8}, "isochoric_specific_heat_at_298_K_J_per_g_K": 0.353, "mean_on_site_force_constant_N_per_m": {"In": 114, "S": 117}, "rms_displacement_along_one_axis_at_298_K_Å": {"In": 0.101, "S": 0.095}, "rms_displacement_along_one_axis_at_0_K_Å": {"In": 0.041, "S": 0.051}, "rms_displacement_by_axis_at_298_K_Å": {"In": {"c": 0.109, "perpendicular to c": 0.097}, "S": {"c": 0.101, "perpendicular to c": 0.092}}}, "measured": ["Measured on In2S3 (I41/amd): heat capacity 118 J/(mol K) (298.15 K).", "Measured on In2S3 (I41/amd): heat capacity 118 J/(mol K), or 23.6 J/(K·mol of atoms) (298.15 K).", "Measured on In2S3 (I41/amd): heat capacity 118 J/(mol K) (298.15 K, evaluated compilation).", "Measured on In2S3 (beta, I41/amd): highest zone-centre phonon 368 cm⁻¹ (300 K, Raman).", "Measured on In2S3 (SOL-A): standard entropy 39.1 cal/(mol K) (298 K).", "Measured on In2S3 (I41/amd): standard entropy 163.6 J/(mol K) (298.15 K, evaluated compilation)."], "ground_state": {"method": "r²SCAN", "program": "dft", "energy_above_hull_meV_per_atom": 21, "magnetic_order": "none"}, "notes_on_the_results": {"notes": ["The optical frequencies at Γ are without the shift of the longitudinal modes, which takes none above the highest.", "The zone's boundary is listed only where a wave doubles the cell. The softest mode there has 80% of its kinetic energy on In and 20% on S. In moves furthest.", "The spectrum has no gap wider than 6 cm⁻¹.", "The remaining notes are on the crystal's structure and ground state.", "The crystal lies 21 meV per atom above another structure of this formula, a measured one (COD 4000813) in space group I4_1/amd.", "At its size, the gap in r²SCAN is typically 20 to 40% too narrow, by our tests, and can be under half the real one."]}, "run_times": {"this_property": ["r²SCAN single point, 7 runs (10 atoms, 128 k-points): 8 to 31 s each on 4 vCPUs, summing to 2.5 min.", "r²SCAN single point, 19 runs (20 atoms, 64 k-points): 11 to 19 s each on 16 vCPUs, summing to 4.5 min.", "r²SCAN DFPT permittivity and Born charges with their ground state (10 atoms, 100 k-points, 8×8×8 k-mesh for the density and further k-points of its own for the field's response): 31 s on 16 vCPUs (AMD EPYC).", "phonopy, phonon spectrum and thermal properties from given force constants (10 atoms): 2 s on 4 vCPUs (Intel Xeon).", "phonopy, phonon density of states from given force constants (10 atoms): 2 s on 4 vCPUs (AMD EPYC).", "phonopy, phonon dispersion from given force constants (10 atoms): 1 s on 4 vCPUs (AMD EPYC).", "Together these used 90 vCPU-minutes."]}}